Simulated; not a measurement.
{"formula": "CuSe3I", "space_group": "R-3m", "property": "relaxed structure and formation energy", "method": {"name": "r²SCAN+rVV10", "program": "dft"}, "notes": ["A learned potential took the relaxation's first steps, and DFT finished it. No distortion of lower symmetry was looked for, except any that an order of spins or orbitals brings, so the crystal may be unstable against one.", "The values with spin–orbit coupling rest on a further run, with no atom moved. All the others leave it out.", "The hull is built from a list of measured and predicted phases of these elements, in the same method. Most of those were relaxed by a learned potential and then loosely by DFT, which in a few left the potential's cell as it was.", "In our tests the cohesive energies of 22 transition metals missed by 0.4 eV per atom on average, and a compound carries its elements' errors in proportion.", "A label such as Se1 counts that element's sites, in the structure's order.", "The formation energy is relative to fcc Cu, trigonal Se and solid I₂.", "r²SCAN binds monovalent Cu in halides too weakly against divalent Cu and the metal, by 0.3 to 0.5 eV for each Cu atom in our tests against measurement. So it makes the real CuCl, CuBr and CuI unstable, and halides with less Cu too stable.", "r²SCAN+rVV10 puts Cu's and Ag's filled d levels too high, so such a compound's gap is typically 0.6 to 1.1 eV too narrow, and can close."], "values": {"formation_energy_eV_per_atom": -0.114, "energy_above_hull_meV_per_atom": 0, "cohesive_energy_eV_per_atom": 2.85, "band_gap_eV": 1.29, "gap_is_direct": false, "least_direct_gap_eV": 1.4, "density_g_per_cm3": 5.26, "volume_Å3_per_atom": 26.99, "magnetic_order": "none", "formation_energy_with_spin_orbit_eV_per_atom": -0.109, "band_gap_with_spin_orbit_eV": 1.24, "least_direct_gap_with_spin_orbit_eV": 1.34, "dimensions_of_bonding": 3, "is_polar": false, "nearest_neighbours_Å": {"Se–Se": 2.38, "Cu–Se": 2.39, "Cu–I": 2.65}, "neighbours": {"Cu": "2 Se at 2.39 Å (109° apart) and 2 I at 2.65 Å [CuSe₂I₂ tetrahedron, angles 105 to 112°]", "Se1": "2 Se at 2.38 Å and 1 Cu at 2.39 Å", "Se2": "1 Cu at 2.39 Å and 2 Se at 2.41 Å", "Se3": "2 Se at 2.38 Å (100° apart)", "I": "2 Cu at 2.65 Å (75° apart)"}, "shortest_distances_of_other_pairs_Å": {"Cu–Cu": 3.2}, "lowest_mixture_of_other_formulas": [{"formula": "CuSe2I", "space_group": "P2_1/c", "share_of_atoms": 0.8, "formation_energy_eV_per_atom": -0.138, "structure_is_by_analogy": true}, {"formula": "Se", "share_of_atoms": 0.2}], "energy_above_that_mixture_meV_per_atom": -4}, "measured": ["Measured at 293 K: a = 14.039 Å and c = 14.153 Å (Lin et al., Journal of the American Chemical Society, 2018; COD 4127109). The relaxed volume is 0.6% larger. In the measured cell, the relaxed fractional coordinates put every atom within 0.08 Å of its measured place. One Cu atom's nearest Cu in the measured crystal lies at 3.05 Å, and in the relaxed one those two lie 3.20 Å apart. Either the calculation or the measurement may be at fault, since published coordinates are often much less sure than the cell.", "Measured: band gap 1.95 eV.", "Measured: optical gap 2.0 eV (single crystal, 298 K, approximate value, spectral reflectance).", "Measured: volume 27.06 Å³/atom (diffraction).", "Measured: volume 26.84 Å³/atom (293 K, diffraction)."], "structure": {"cell": {"a": 14.045, "c": 14.22}, "sites": [["Cu", "18h", 0.1649, 0.8351, 0.2207], ["Se", "18h", 0.0866, 0.9134, 0.1186], ["Se", "18h", 0.087, 0.913, 0.5404], ["Se", "18h", 0.088, 0.912, 0.8062], ["I", "18f", 0.3501, 0, 0]], "relaxed_in": "r²SCAN+rVV10", "before_relaxation": {"source": "a measured one from the Crystallography Open Database", "space_group": "R-3m", "cell": {"a": 14.039, "c": 14.153}, "sites": [["Cu", "18h", 0.1646, 0.8354, 0.2257], ["Se", "18h", 0.0856, 0.9144, 0.1181], ["Se", "18h", 0.0857, 0.9143, 0.5406], ["Se", "18h", 0.0872, 0.9128, 0.8061], ["I", "18f", 0.3469, 0, 0]]}}, "notes_on_the_results": {"notes": ["Through its 2 Se and 2 I, Cu shares an edge with 1 Cu.", "Another structure of this formula, one built by analogy with a form of CuSe₃Br, in space group Pmna, lies 2 meV per atom above the crystal, which counts as a tie, and has nearly the same volume.", "No moments survive from a start with parallel spins.", "The band gap is indirect, from the zone-boundary point k = (0, 1, 0.5) to the zone-boundary point k = (0.5, 0.5, 0). The least direct gap lies at a point near k = (0.48, 0.52, 0.09). Here k is in the reciprocal axes of the conventional cell."], "on_the_method": {"known_error": "On compounds with a large volume per atom in our tests, it missed measured formation enthalpies by 0.06 eV per atom and volumes by 1.7% on average. Its competing phases and elements may have used any of our builds. Put on one zero, their energies agreed within 0.13 meV per atom in nine of ten, but about one magnetic run in fifty ended in another state."}}, "run_times": {"relaxation_and_ground_state": ["r²SCAN+rVV10 single point, 3 runs (30 atoms): from 10 s (3×3×3 k-mesh) to 16 s (54 k-points) on 16 vCPUs (AMD EPYC), summing to 40 s.", "r²SCAN+rVV10 relaxation (30 atoms, 3×3×3 k-mesh, 7 steps): 21 s on 16 vCPUs (AMD EPYC).", "r²SCAN+rVV10 single point with band energies, 6 runs (30 atoms, 3×3×3 k-mesh): from 13 s to 24 s (both of those: bands at 15 k-points) on 16 vCPUs (AMD EPYC), summing to 1.9 min.", "r²SCAN+rVV10+SOC single point with band energies (30 atoms, 3×3×3 k-mesh, bands at 11 k-points): 59 s on 16 vCPUs (AMD EPYC).", "Together these used 62 vCPU-minutes."]}}